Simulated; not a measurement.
{"subject": "Diffusion of one Na adatom on bare InAs(110)", "series": ["Adatoms on bare InAs(110), in which the adatom changes", "Na adatoms on bare faces of compounds and semiconductors, in which the substrate changes"], "substrate": "The cell has In₃₀As₃₀ and one adatom, in 12.90 × 12.16 Å at 90°, and is 24.6 Å high. The slab was cut from the bulk crystal, with 5 atomic layers and a bare, relaxed back. The lowest 2 are held. Its lattice constants are r²SCAN+rVV10's. The clean slab was relaxed in each semilocal method, also from one random shake, which found nothing lower by over 0.02 eV.", "method": {"r²SCAN+rVV10": "Plane-wave PAW in the DFT code, with a cutoff of 450 eV (the middle of a smooth one), 2 × 2 k-points shifted off Γ, Gaussian smearing of 0.01 eV extrapolated to zero, and a dipole correction. Spin is collinear, with a free moment. Each site and saddle is converged to 0.03 eV/Å on DFT's own forces, and each saddle's DFT curvature along its path is negative or nearly zero, unless a doubt says otherwise. Forces had an SCF tolerance of 1e-6 eV an atom, which is looser than the default. Each energy had the default, and the program's search for lower electronic states.", "rev-vdW-DF2": "Converged in the same way in the same cell, with a cutoff of 420 eV. Its points began at r²SCAN+rVV10's, and it had no search of its own for other sites or paths.", "PBEsol": "Converged in the same way in the same cell, with a cutoff of 420 eV. r²SCAN+rVV10's points didn't give its barriers, so it had a search of its own, from those paths.", "HSE06+D3(BJ)": "Single points on r²SCAN+rVV10's structures, at 420 eV, with the search for lower electronic states. D3 has its published weights, under which its coefficients can jump along a path, so the barriers are HSE06's without it. Only each route's highest saddle was repeated.", "search": "The learned potential PET-MAD-S v1.6.0 and then PET-OMat-S v1.0.0, corrected to this case's 112 r²SCAN+rVV10 points, proposed the structures. From 16 unlike places it found 3 sites and traced 5 paths between sites. Exchange with the surface's atoms isn't covered. Every energy here is DFT's, but which sites a saddle joins, and the stability of each point in other directions, rest on that corrected potential. Further rounds let routes stop at minima beneath the surface that lie above the lowest site, but DFT converged no lower route, so the sites and routes are the earlier rounds'.", "left_out": "The energies have no zero-point or thermal part, and no spin–orbit coupling. The cell is neutral, and the surface has no defects but those named."}, "known_errors": ["Against 87 measured barriers on flat faces, mostly of metals, r²SCAN+rVV10's median error is 26% (0.08 eV), more often too high than too low, which misses our mark of 20%. Between cases that share an adatom or a substrate and differ by over 0.1 eV, it has the right order in 169 of 186 pairs, with a mean error of 47% of the mean difference. The measurements have errors too, and those of different laboratories sometimes differ severalfold. Only 9 of them aren't on metals (Ge(001), Si(001), TiO2(110), graphene), and there the median error is 31% (0.09 eV), or 26% in PBEsol.", "Against 26 measured adsorption energies of metal atoms, nearly all on metals, r²SCAN+rVV10's median error is 26% (0.53 eV; always guessing the measured median gives 15%), and it binds too strongly in 21. That misses our mark of 10%.", "A harder search from other starts, begun on another potential, was made for 19 random cases of this sort (4 slower ones, on the less symmetric faces above all, had not ended, and may do worse). It changed 1 of 18 barriers by over 0.03 eV (+0.12 eV), and 3 more had a value in only one of the searches. Rearranged structures are only met by chance, and it met one over 0.1 eV below the usual search's lowest in 4 of those cases. In one its lowest site was 0.1 eV (3%) lower.", "Thicker or wider slabs of this sort weren't tried with an adatom."], "meanings": "An adsorption energy is from the clean slab and the free atom, and is negative where the atom binds. A barrier for hopping is the highest saddle on the lowest route that was found from the adatom's lowest site to a copy of it, less that site's energy. A structure counts as rearranged, and not as a site, if an atom of the slab has left its place, or if the adatom lies over 2 Å below where it would touch the slab from above (by covalent radii).", "doubts": ["Some of these results are doubtful; see the notes after them."], "energies_eV": {"barrier for hopping, in the easiest direction": {"r²SCAN+rVV10": 0.317, "rev-vdW-DF2": 0.232, "PBEsol": 0.15, "HSE06": 0.355}, "barrier for hopping, in any other direction": {"r²SCAN+rVV10": 0.613, "rev-vdW-DF2": 0.565, "PBEsol": 0.584, "HSE06": 0.576}, "adsorption energy": {"r²SCAN+rVV10": -1.696, "rev-vdW-DF2": -1.469, "PBEsol": -1.526, "HSE06+D3(BJ)": -1.682}}, "agreement_between_methods": ["The barrier for hopping spans 0.205 eV among these 4 methods, or 78% of their mean size.", "The adsorption energy spans 0.227 eV among these 4 methods, or 14% of their mean size.", "They agree on the sign of each energy that more than one of them gives."], "rates_per_second": {"about": "At 25, 100, 250 and 400 °C, for crossing one copy of that saddle from the site that its barrier counts from, by transition-state theory with no tunnelling or recrossing. Every method takes r²SCAN+rVV10's prefactors, which treat the adatom alone, on a held slab, as a quantum harmonic oscillator. The prefactors haven't been checked against measurements, and an error of 0.1 eV in a barrier changes a rate 49-fold at 25 °C and 5.6-fold at 400 °C.", "hopping, in the easiest direction": {"prefactor": "3.1e12, 3.1e12, 3.1e12, 3.1e12 (assumed to be that for hopping in any other direction, so these rates may be tenfold off or more)", "note": "The barrier is under 3 kT from 400 °C in PBEsol. The motion is then no longer by separate hops, and the rate is only a scale.", "r²SCAN+rVV10": "1.3e7, 1.6e8, 2.7e9, 1.3e10", "rev-vdW-DF2": "3.7e8, 2.3e9, 1.8e10, 5.6e10", "PBEsol": "8.9e9, 2.9e10, 1.1e11, 2.3e11", "HSE06": "3.1e6, 4.9e7, 1.2e9, 6.7e9", "fastest_over_slowest": "2.9e3, 5.9e2, 94, 34"}, "hopping, in any other direction": {"prefactor": "3.1e12, 3.1e12, 3.1e12, 3.1e12 (from vibrations of 2.7, 3.3 and 4.4 THz at the site, and 2.4 and 5.2 THz across the saddle)", "r²SCAN+rVV10": "1.3e2, 1.6e4, 3.8e6, 7.9e7", "rev-vdW-DF2": "8.6e2, 7.2e4, 1.1e7, 1.8e8", "PBEsol": "4.1e2, 4.0e4, 7.2e6, 1.3e8", "HSE06": "5.6e2, 5.1e4, 8.6e6, 1.5e8", "fastest_over_slowest": "6.5, 4.4, 2.9, 2.3"}}, "routes_in_r²SCAN+rVV10": {"barrier for hopping, in the easiest direction": "The route runs along the [1-10] chains. On the corrected potential the route has 4 moves, of 2.1, 0.7, 0.7 and 2.1 Å, and advances by (-4.3, 0.0) Å. At its highest saddle it is mostly the surface's atoms that move.", "barrier for hopping, in any other direction": "The route runs across the [1-10] chains. On the corrected potential the route has 2 moves, of 2.1 and 5.5 Å, and advances by (0.0, 6.1) Å."}, "sites_and_saddles_in_r²SCAN+rVV10": {"lowest site": {"nearest_neighbours_A": "1 As at 2.96, 1 As at 2.97, 1 In at 3.20, 1 As at 3.58, 1 In at 3.59", "height_over_the_clean_slab's_outermost_atom_A": 1.02, "most_displaced_atom_of_the_slab": "In, by 0.50 Å", "adatom's_Bader_charge_e": 0.83, "adatom's_Hirshfeld_moment_muB": 0.14, "cell's_moment_muB": 1.0, "highest_filled_and_lowest_empty_level_at_the_sampled_k_points_from_the_vacuum_eV": {"r²SCAN+rVV10": [-4.1, -3.39], "HSE06+D3(BJ)": [-4.16, -3.25]}, "atoms_around_the_adatom_A": "Na 0.00 0.00 0.00; As 2.12 -1.75 -1.10; As -2.12 -1.75 -1.10; In 0.00 2.93 -1.28; As 0.00 1.22 -3.37; In 0.00 -3.09 -1.84; In 2.11 -0.36 -3.39; In -2.11 -0.36 -3.39"}, "saddle of the hop in the easiest direction": {"energy_over_the_lowest_site_eV": 0.317, "nearest_neighbours_A": "1 As at 2.91, 1 As at 3.16, 1 In at 3.29, 1 In at 3.38, 1 In at 3.39", "height_over_the_clean_slab's_outermost_atom_A": 0.57, "most_displaced_atom_of_the_slab": "In, by 0.27 Å", "adatom's_Bader_charge_e": 0.86, "adatom's_Hirshfeld_moment_muB": 0.04, "cell's_moment_muB": 1.0, "highest_filled_and_lowest_empty_level_at_the_sampled_k_points_from_the_vacuum_eV": {"r²SCAN+rVV10": [-3.67, -3.41], "HSE06+D3(BJ)": [-3.59, -3.23]}, "adatom's_rough_share_of_the_motion_along_the_path": 0.18, "atoms_around_the_adatom_A": "Na 0.00 0.00 0.00; As -0.08 -2.83 -0.66; As -0.12 3.12 -0.47; In -2.36 1.95 -1.20; In 2.12 2.18 -1.47; In -0.10 -1.55 -3.01; As 2.05 0.02 -2.96; As -2.23 0.03 -2.98"}, "saddle of the hop in another direction": {"energy_over_the_lowest_site_eV": 0.613, "nearest_neighbours_A": "1 As at 2.83, 1 In at 3.09", "height_over_the_clean_slab's_outermost_atom_A": 2.32, "most_displaced_atom_of_the_slab": "In, by 0.49 Å", "adatom's_Bader_charge_e": 0.83, "adatom's_Hirshfeld_moment_muB": 0.16, "cell's_moment_muB": 1.0, "highest_filled_and_lowest_empty_level_at_the_sampled_k_points_from_the_vacuum_eV": {"r²SCAN+rVV10": [-3.42, -2.7], "HSE06+D3(BJ)": [-3.52, -2.63]}, "adatom's_rough_share_of_the_motion_along_the_path": 0.98, "atoms_around_the_adatom_A": "Na 0.00 0.00 0.00; As -0.73 1.32 -2.39; In 1.48 -0.24 -2.70; In -2.93 0.11 -3.08; As 3.55 1.37 -2.30; As -0.73 -4.68 -2.32; As 1.43 -1.87 -4.75"}, "other site 1": {"energy_over_the_lowest_site_eV": 0.18, "nearest_neighbours_A": "1 As at 2.89, 1 In at 3.07, 1 As at 3.49, 1 In at 3.60", "height_over_the_clean_slab's_outermost_atom_A": 0.93, "most_displaced_atom_of_the_slab": "In, by 0.53 Å", "adatom's_Bader_charge_e": 0.84, "adatom's_Hirshfeld_moment_muB": 0.1, "cell's_moment_muB": 1.0, "highest_filled_and_lowest_empty_level_at_the_sampled_k_points_from_the_vacuum_eV": {"r²SCAN+rVV10": [-4.04, -3.37]}, "atoms_around_the_adatom_A": "Na 0.00 0.00 0.00; As -0.24 -2.69 -1.04; In 2.06 1.93 -1.20; As -0.21 3.38 -0.87; In -0.19 -1.32 -3.35; In -2.41 2.24 -1.68; As 1.92 0.27 -3.30; As -2.37 0.20 -3.32"}, "other site 2": {"energy_over_the_lowest_site_eV": 0.304, "nearest_neighbours_A": "1 As at 2.91, 1 As at 3.14, 1 In at 3.33, 2 In at 3.36", "height_over_the_clean_slab's_outermost_atom_A": 0.47, "most_displaced_atom_of_the_slab": "In, by 0.24 Å", "adatom's_Bader_charge_e": 0.86, "adatom's_Hirshfeld_moment_muB": 0.02, "cell's_moment_muB": 1.0, "highest_filled_and_lowest_empty_level_at_the_sampled_k_points_from_the_vacuum_eV": {"r²SCAN+rVV10": [-3.65, -3.44]}, "atoms_around_the_adatom_A": "Na 0.00 0.00 0.00; As -0.01 -2.86 -0.55; As -0.01 3.12 -0.37; In -0.01 -1.61 -2.92; In -2.24 2.12 -1.34; In 2.22 2.13 -1.35; As 2.12 -0.01 -2.87; As -2.14 -0.01 -2.87"}}, "in_the_other_searches": {"PBEsol": {"lowest site": {"nearest_neighbours_A": "2 As at 2.96, 1 In at 3.21, 1 As at 3.51, 1 In at 3.59", "size_of_the_adatom's_moment_muB": 0.12}, "saddle of the easiest hop": {"nearest_neighbours_A": "1 As at 2.85, 1 In at 3.09, 1 In at 3.64", "size_of_the_adatom's_moment_muB": 0.12}}}, "clean_surface": {"band_edges_on_a_Γ_centred_2x2_mesh_from_the_vacuum_eV": {"r²SCAN+rVV10": [-5.1, -4.14], "HSE06+D3(BJ)": [-5.23, -3.97]}, "the_same_at_the_k_points_of_the_adatom's_runs,_which_can_miss_the_edges": {"r²SCAN+rVV10": [-5.4, -3.71], "HSE06+D3(BJ)": [-5.54, -3.54]}}, "free_atom": {"moment_muB": {"r²SCAN+rVV10": 1.0, "rev-vdW-DF2": 1.0, "PBEsol": 1.0, "HSE06+D3(BJ)": 1.0}}, "notes_on_the_results": {"doubts": ["The separate search in PBEsol gave a lower barrier for hopping in the easiest direction. Its saddle isn't quite r²SCAN+rVV10's, so the difference may be a missed path's, and not the functional's."]}, "run_times": ["r²SCAN+rVV10 relaxation of a clean slab (60 atoms): 108 s on 16 vCPUs (AMD EPYC).", "search for sites and paths on the learned potential PET-MAD-S v1.6.0 (61 atoms): 95 s on 8 vCPUs (AMD EPYC).", "r²SCAN+rVV10 single points that steer the search in the DFT code, 15 runs (61 atoms): 10 to 22 s each on one H100.", "search for sites and paths on the learned potential PET-OMat-S v1.0.0, corrected to the DFT points so far, 14 runs (61 atoms): 70 to 388 s each on 8 vCPUs (AMD EPYC, Intel Xeon).", "r²SCAN+rVV10 points that settle a minimum, and its search for lower states, in the DFT code, 5 runs (61 atoms): 33 to 94 s each on one H100.", "r²SCAN+rVV10 points that settle a saddle, and its search for lower states, in the DFT code, 7 runs (61 atoms): 51 to 92 s each on one H100.", "r²SCAN+rVV10 single point of a clean slab, with the search for lower states, in the DFT code (60 atoms): 151 s on 16 vCPUs (AMD EPYC).", "r²SCAN+rVV10 states of a free atom in the DFT code (1 atoms): 26 s on 8 vCPUs (AMD EPYC).", "r²SCAN+rVV10 single point of a clean slab, for its band edges, in the DFT code (60 atoms): 16 s on one H200.", "r²SCAN+rVV10 single points for the adatom's vibrations in the DFT code, 2 runs (61 atoms): 24 to 28 s each on one H100.", "rev-vdW-DF2 relaxation of a clean slab, 2 runs (60 atoms): 60 to 90 s each on 16 vCPUs (AMD EPYC).", "rev-vdW-DF2 single point of a clean slab, with the search for lower states, in the DFT code (60 atoms): 99 s on 16 vCPUs (AMD EPYC).", "rev-vdW-DF2 states of a free atom in the DFT code (1 atoms): 87 s on 8 vCPUs (Intel Xeon).", "rev-vdW-DF2 points that settle a minimum, and its search for lower states, in the DFT code, 2 runs (61 atoms): 26 to 45 s each on one H100.", "rev-vdW-DF2 points that settle a saddle, and its search for lower states, in the DFT code, 3 runs (61 atoms): 40 to 62 s each on one H100.", "PBEsol relaxation of a clean slab, 2 runs (60 atoms): 11 to 75 s each on 16 vCPUs (AMD EPYC).", "PBEsol single point of a clean slab, with the search for lower states, in the DFT code (60 atoms): 97 s on 16 vCPUs (AMD EPYC).", "PBEsol states of a free atom in the DFT code (1 atoms): 9 s on 8 vCPUs (AMD EPYC).", "PBEsol points that settle a minimum, and its search for lower states, in the DFT code, 2 runs (61 atoms): 29 to 58 s each on one H100.", "PBEsol points that settle a saddle, and its search for lower states, in the DFT code, 7 runs (61 atoms): 27 to 43 s each on one H100.", "PBEsol single points that steer the search in the DFT code, 11 runs (61 atoms): 11 to 20 s each on one H100.", "HSE06+D3(BJ) single point of a clean slab, with the search for lower states, in the DFT code (60 atoms): 39 s on one H200.", "HSE06+D3(BJ) states of a free atom in the DFT code (1 atoms): 36 s on 8 vCPUs (AMD EPYC).", "HSE06+D3(BJ) single point of a clean slab, for its band edges, in the DFT code (60 atoms): 11 s on one H200.", "HSE06+D3(BJ) single points, with the search for lower states, in the DFT code (61 atoms): 99 s on one H100."]}